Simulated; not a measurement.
{"formula": "Ba2In4Ga3Bi", "space_group": "P-4m2", "property": "optical response and colour of a metal", "method": {"name": "r²SCAN", "program": "dft", "known_error": "In our tests on 21 metals, its reflectance near 633 nm missed the measured one by 4 percentage points in the median, but by 19 to 28 in copper, TiN and AuAl₂, and in an earlier test by 38 in VN."}, "notes": ["The spectrum is that of independent particles, without local fields or spin–orbit coupling. The free electrons' damping isn't calculated, but taken as 0.1 eV. The transitions between bands are smeared by 0.1 eV, and their lifetimes, which would smooth peaks and dips, are left out.", "A reflectance is a flat surface's at normal incidence, and the colour is that of its mirror reflection in daylight. They and ε are means over polarisations. The film is free-standing and has that mean ε, and the sunlight is AM1.5G. The sphere is far smaller than the wavelength, and a value for a range is a mean over photon energy.", "The lowest plasmon is taken as the first energy at which ε₁ rises through zero with an ε₂ under 2, or under 5 if that zero is sharp. The strongest peak of energy loss can lie far higher. Over 8 eV ε₁ often grazes zero, so the plasmon can be many eV wide, and another zero could have counted. Its energy hasn't been tested against measurement."], "structure": {"cell": {"a": 5.041, "c": 11.24}, "sites": [["Ba", "2g", 0, 0.5, 0.2452], ["In", "1a", 0, 0, 0], ["In", "1b", 0.5, 0.5, 0], ["In", "2g", 0, 0.5, 0.6397], ["Ga", "1c", 0.5, 0.5, 0.5], ["Ga", "2g", 0, 0.5, 0.8787], ["Bi", "1d", 0, 0, 0.5]], "relaxed_in": "r²SCAN", "starting_structure": "a calculated one from the Alexandria database"}, "values": {"unscreened_plasma_energy_of_free_electrons_eV": 4.29, "least_unscreened_plasma_energy_over_polarisations_eV": 1.5, "polarisation_of_plasmon_and_onset": "across c", "lowest_plasmon_eV": 10.89, "interband_onset_eV": null, "reflectance_percent": {"450 nm": 62, "550 nm": 60, "633 nm": 60, "650 nm": 60}, "permittivity_at_633_nm": {"ε1": -2.7, "ε2": 24}, "interband_ε2": {"0.5 eV": 44, "0.75 eV": 48, "1 eV": 30, "1.25 eV": 27, "1.5 eV": 30, "2 eV": 24, "3 eV": 15, "5 eV": 4.8}, "plasmonic_quality_−ε1/ε2_at_633_nm": 0.11, "colour_CIELAB": {"L*": 82, "a*": 0, "b*": -2, "C*": 2}, "sunlight_absorbed_by_an_opaque_piece_percent": 37, "daylight_through_a_10_nm_film_percent": 18, "width_of_hyperbolic_range_eV": 0.0, "absorption_of_a_small_sphere_in_water_um2_per_um3": {"400 to 700 nm": 13, "700 to 1350 nm": 4.2}, "mean_interband_ε2_from_800_to_2500_nm": 35}, "ground_state": {"method": "r²SCAN", "program": "dft", "energy_above_hull_meV_per_atom": 80, "magnetic_order": "none"}, "notes_on_the_results": {"notes": ["The free electrons' plasma energy is 4.29 eV (5.1 across c and 1.5 along c). The plasmon is given for light polarised across c, where the crystal conducts best. With the transitions between bands, the lowest plasmon lies at 10.89 eV, where that polarisation's ε₁ rises through zero and ε₂, with the free electrons' part, is 0.29.", "For light polarised across c, the ε₂ of the transitions between bands is already over 1 at 0.3 eV, the lowest energy that is looked at, so no onset is given. A clear window, in which it stays under 1 just above the plasmon, is looked for only where the plasmon lies under 5 eV.", "At 633 nm, by axis, ε is −5.8 + 22i across c and 3.3 + 29i along c. Depending on the polarisation, it reflects 61% across c and 58% along c, a contrast of 3 points.", "The absorption of a small sphere of it in water has no strong, clear peak between 0.5 and 5 eV, but rises to 94 μm² per μm³ by 5 eV. The sphere's plasmon needs ε₁ near −3.5 and a small ε₂.", "From 0.3 eV, the lowest energy that is looked at, to 2.31 eV, ε₁ is negative for one polarisation and positive for another. But to count as hyperbolic it has to be larger in size than ε₂ in both, and no such range is 0.05 eV wide. Within that stretch it comes nearest at 0.96 eV, where ε is −29 + 39i across c and 22 + 24i along c."]}, "run_times": {"this_property": ["r²SCAN single point with independent-particle optics (10 atoms, 216 k-points, 153 bands, k·p interpolation between the k-points): 1.9 min on 4 vCPUs (Intel Xeon)."]}}